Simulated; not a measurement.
{"material": "amorphous Hf₇₈Ba₂₂ oxide", "nominal_atomic_percent": {"Ba": 7.91, "Hf": 28.06, "O": 64.03}, "how_its_cells_were_made": "The learned potential PET-MAD-S 1.6 cooled 6 melts of about 100 atoms (starting temperature 4400 to 4500 K) at 97 to 99 K/ps, with its pressure corrected to DFT's, to 45% of their starting temperature, and then to 300 K in a few ps. VASP, in r²SCAN+rVV10 without spin, then relaxed each glass's atoms and volume at 0 K. Springs kept the hot anions from pairing. So fast a quench leaves more disorder than a real glass has, and the composition may really crystallise or unmix.", "cell": "Number 5 of 6. One cell's values scatter about the glass's.", "atoms_in_the_cell": {"Ba": 8, "Hf": 28, "O": 64}, "structure": {"method": "A learned potential's quench, last relaxed in r²SCAN+rVV10 by our DFT code.", "cubic_cell_side_angstrom": 11.436, "positions_angstrom": {"Ba": [[4.25, 3.74, 0.9], [1.82, 1.34, 9.81], [1.44, 10.59, 3.16], [4.49, 3.83, 7.65], [9.52, 6.15, 5.25], [6.84, 6.93, 11.36], [10.01, 4.22, 10.37], [7.52, 2.75, 5.68]], "Hf": [[10.35, 6.96, 1.09], [7.33, 1.71, 0.64], [6.74, 9.73, 5.03], [10.32, 0.61, 1.06], [9.31, 0.85, 9.02], [9.72, 11.04, 4.57], [6.27, 6.82, 4.23], [5.58, 9.52, 8.85], [1.89, 6.64, 0.47], [2.9, 7.77, 6.25], [6.18, 6.65, 7.35], [3.99, 8.21, 2.75], [5.33, 0.81, 3.03], [1.38, 6.08, 3.68], [1.63, 9.63, 11.06], [8.62, 8.97, 7.64], [4.71, 10.26, 0.45], [11.15, 7.36, 8.81], [0.77, 10.1, 7.33], [2.67, 2.69, 4.69], [8.02, 9.66, 2.03], [11.14, 2.14, 6.74], [4.34, 11.37, 6.57], [1.25, 4.87, 6.98], [11.1, 2.87, 3.77], [5.68, 1.15, 9.33], [3.62, 6.96, 9.36], [8.03, 4.08, 2.29]], "O": [[10.16, 6.91, 10.45], [0.56, 8.2, 0.88], [5.33, 6.76, 2.48], [10.44, 1.39, 10.56], [6.83, 2.2, 2.84], [9.55, 7.15, 7.59], [9.39, 2.41, 7.78], [7.66, 8.3, 3.61], [4.85, 6.49, 5.77], [6.99, 4.97, 6.89], [7.28, 7.79, 6.04], [6.75, 3.71, 0.65], [5.35, 5.96, 9.1], [1.23, 2.96, 7.77], [5.14, 8.68, 4.37], [4.27, 11.21, 8.57], [3.47, 1.64, 6.14], [0.1, 5.44, 8.49], [8.66, 10.01, 5.91], [7.65, 10.97, 3.66], [0.39, 5.42, 0.6], [6.22, 9.17, 1.32], [11.4, 10.4, 5.38], [9.85, 1.54, 5.03], [2.77, 6.33, 2.25], [7.58, 1.71, 10.04], [1.52, 10.35, 9.18], [4.6, 8.56, 10.35], [1.24, 8.16, 7.38], [8.87, 5.5, 1.17], [7.07, 8.11, 8.74], [2.87, 4.3, 5.7], [3.0, 11.09, 11.33], [3.33, 5.67, 10.9], [2.78, 10.02, 6.3], [11.13, 0.47, 7.87], [8.37, 11.36, 0.83], [9.11, 2.47, 1.29], [11.07, 6.67, 3.09], [0.96, 1.73, 5.02], [8.22, 10.69, 8.66], [8.92, 8.31, 0.99], [0.37, 10.89, 0.45], [10.1, 10.55, 2.69], [4.33, 8.17, 7.76], [3.86, 2.11, 3.17], [0.07, 1.53, 2.38], [6.01, 10.8, 10.35], [3.1, 8.69, 0.97], [1.32, 4.01, 3.48], [4.39, 2.44, 9.96], [10.54, 9.33, 8.3], [1.71, 7.68, 10.04], [7.15, 5.1, 3.82], [2.8, 6.05, 7.74], [9.49, 3.94, 3.65], [2.53, 7.98, 4.17], [1.16, 6.39, 5.61], [4.21, 10.49, 2.53], [5.49, 0.05, 4.88], [6.02, 10.07, 6.91], [11.12, 4.0, 5.82], [5.89, 1.58, 7.44], [5.52, 0.78, 0.98]]}}, "density": {"method": "The volume that VASP's r²SCAN+rVV10 gave after the learned potential's quench.", "known_error": "It was 4% from the measured density (root mean square) in 45 oxide glasses and dense films.", "g_per_cm3": 7.91}, "thermal_conductivity": {"method": "Calculated by the harmonic theory of Allen and Feldman, in r²SCAN+rVV10 without spin, by our plane-wave PAW DFT code. That relaxed the cell's atoms again at its volume, to 0.003 eV/Å, and found its force constants by perturbation theory, at 500 eV and Γ. They were interpolated to 4×4×4 wavevectors, with the long-ranged forces of the Born charges. A mode's diffusivity sums its couplings to the others by the heat flux, and we gave that sum's delta function a Gaussian's standard deviation of 0.98 meV, which is four spacings of the lower half of the modes. The modes have Bose–Einstein statistics, and the structure is frozen at every temperature. Anharmonicity, the long free paths of sound waves, any electrons' heat and a film's interfaces are left out.", "known_error": "It usually reads low, and it failed its check on films. For about 55 bulk oxide glasses at room temperature, it gave a median 0.8 of the measured value, and 0.65 to 1.1 for eight in ten. About a quarter of those were measured as diffusivities, which we multiplied by our own heat capacities. For 19 oxide and nitride films the median was 0.8 too, but that range was 0.5 to 1.6, and it predicted the changes between one laboratory's films no better than assuming none. In–Zn and In–Ga–Zn oxides read 0.45 to 0.75, and no oxide of Hf or Zr could be checked. Other temperatures are nearly unchecked, and the cold values can be much lower still, as Si₃N₄'s was at 100 K.", "at_300_k_w_per_m_k": 0.624, "along_x_y_and_z_at_300_k_w_per_m_k": [0.627, 0.599, 0.647], "by_temperature_w_per_m_k": {"100 K": 0.33, "150 K": 0.437, "200 K": 0.52, "250 K": 0.581, "300 K": 0.624, "400 K": 0.68, "500 K": 0.71, "600 K": 0.729}}, "dielectric_response": {"method": "Perturbation theory in r²SCAN+rVV10 by our DFT code, on a shifted 2×2×2 mesh, with the ions' part from the harmonic modes at Γ. One soft mode can dominate that part in a cell.", "known_error": "These weren't themselves checked against measurements. In 356 oxide cells both constants were a median 2% above those of a method in VASP, whose static constant erred by about 25% against measured oxides. That one was 1.6 to 1.8 times too high for five of nine films with much La or Zr, and only 0.4 to 0.6 of the four highest measured constants, those of Nb₂O₅, SrTa₂O₆, LaLuO₃ and a bismuth borate.", "electronic_dielectric_constant": 3.85, "static_dielectric_constant": 17.5, "mean_born_charges_e": {"Ba": 2.79, "Hf": 4.73, "O": -2.42}}, "run_times": ["r²SCAN+rVV10 relaxation, perturbation theory with a field and Allen–Feldman sums in our DFT code (100 atoms): 968 s on 16 vCPUs (AMD EPYC)."]}